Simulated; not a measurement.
{"formula": "Na3TaSeS3", "space_group": "R3m", "property": "relaxed structure and formation energy", "method": {"name": "r²SCAN+rVV10", "program": "dft"}, "notes": ["A learned potential took the relaxation's first steps, and DFT finished it. No distortion of lower symmetry was looked for, except any that an order of spins or orbitals brings, so the crystal may be unstable against one.", "The values with spin–orbit coupling rest on a further run, with no atom moved. All the others leave it out.", "The hull is built from a list of measured and predicted phases of these elements, in the same method. Most of those were relaxed by a learned potential and then loosely by DFT, which in a few left the potential's cell as it was.", "In our tests the cohesive energies of 22 transition metals missed by 0.4 eV per atom on average, and a compound carries its elements' errors in proportion.", "The formation energy is relative to bcc Na, bcc Ta, trigonal Se and orthorhombic S₈.", "Our list of phases has no other structure of this formula, so none was compared.", "The gap in r²SCAN+rVV10 is typically 20 to 30% too narrow, by our tests."], "values": {"formation_energy_eV_per_atom": -1.186, "energy_above_hull_meV_per_atom": 109, "cohesive_energy_eV_per_atom": 4.14, "band_gap_eV": 3.41, "gap_is_direct": false, "least_direct_gap_eV": 3.53, "density_g_per_cm3": 2.16, "volume_Å3_per_atom": 40.89, "magnetic_order": "none", "formation_energy_with_spin_orbit_eV_per_atom": -1.185, "band_gap_with_spin_orbit_eV": 3.34, "least_direct_gap_with_spin_orbit_eV": 3.47, "dimensions_of_bonding": 3, "is_polar": true, "nearest_neighbours_Å": {"Ta–S": 2.28, "Ta–Se": 2.41, "Na–S": 2.79}, "neighbours": {"Na": "3 S (1 at 2.79 and 2 at 2.81 Å) and 1 Se at 2.93 Å [NaS₃Se, with angles of 83, 84, 123 and 125°]", "Ta": "3 S at 2.28 Å and 1 Se at 2.41 Å [TaS₃Se tetrahedron]", "Se": "1 Ta at 2.41 Å and 3 Na at 2.93 Å", "S": "1 Ta at 2.28 Å and 3 Na (1 at 2.79 and 2 at 2.81 Å)"}, "shortest_distances_of_other_pairs_Å": {"Na–Ta": 3.43}, "lowest_mixture_of_other_formulas": [{"formula": "Na3TaS4", "space_group": "Fdd2", "share_of_atoms": 0.75, "formation_energy_eV_per_atom": -1.339, "structure_is_from": "the Materials Project"}, {"formula": "Na3TaSe4", "space_group": "Fdd2", "share_of_atoms": 0.25, "formation_energy_eV_per_atom": -1.162, "structure_is_by_analogy": true}], "energy_above_that_mixture_meV_per_atom": 109}, "structure": {"cell": {"a": 9.873, "c": 11.624}, "sites": [["Na", "9b", 0.1646, 0.8354, 0], ["Ta", "3a", 0, 0, 0.1682], ["Se", "3a", 0, 0, 0.3759], ["S", "9b", 0.2082, 0.7918, 0.7683]], "relaxed_in": "r²SCAN+rVV10", "before_relaxation": {"source": "a calculated one from the Open Quantum Materials Database", "space_group": "R3m", "cell": {"a": 9.834, "c": 11.808}, "sites": [["Na", "9b", 0.1633, 0.8367, 0], ["Ta", "3a", 0, 0, 0.1696], ["Se", "3a", 0, 0, 0.3755], ["S", "9b", 0.2068, 0.7932, 0.7706]]}}, "notes_on_the_results": {"notes": ["Through its 1 Se and 3 S, Na shares edges with 2 Ta, and corners with 8 Na (Na–S/Se–Na 117 to 121°). Through its 1 Se and 3 S, Ta shares edges with 6 Na.", "No moments survive from a start with parallel spins.", "The band gap is indirect, from the zone-boundary point k = (0.5, 0.5, 0) to Γ. The least direct gap lies at the zone-boundary point k = (0.5, 0, 0.5). Here k is in the reciprocal axes of the conventional cell."], "on_the_method": {"known_error": "On compounds with a large volume per atom in our tests, it missed measured formation enthalpies by 0.06 eV per atom and volumes by 1.7% on average. Its competing phases and elements may have used any of our builds. Put on one zero, their energies agreed within 0.13 meV per atom in nine of ten, but about one magnetic run in fifty ended in another state."}}, "run_times": {"relaxation_and_ground_state": ["The learned potential PET-MAD, first guess at the structure, which DFT may not use (8 atoms): 12 s on 4 vCPUs (AMD EPYC).", "r²SCAN+rVV10 single point, 2 runs (8 atoms): 4 s (3×3×3 k-mesh) and 8 s (32 k-points, spin-polarised) on 4 vCPUs (AMD EPYC).", "r²SCAN+rVV10 relaxation (8 atoms, 32 k-points, 7 steps): 20 s on 4 vCPUs (AMD EPYC).", "r²SCAN+rVV10 relaxation (8 atoms, 128 k-points, 2 steps): 8 s on 16 vCPUs (Intel Xeon).", "r²SCAN+rVV10 single point with band energies, 3 runs (8 atoms, 32 k-points): from 9 s (bands at 42 k-points) to 18 s (bands at 41 k-points) on 4 vCPUs, summing to 41 s.", "r²SCAN+rVV10+SOC single point with band energies (8 atoms, 3×3×3 k-mesh, bands at 8 k-points): 4 s on 16 vCPUs (AMD EPYC).", "Together these used 8.9 vCPU-minutes."]}}